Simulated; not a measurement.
{"property": "adsorption energy", "adsorbate": "GeCl4", "adsorbate_name": "germanium tetrachloride", "adsorbate_formula": "Cl4Ge", "surface": "bare Rh(111)", "series": ["Adsorption of the compounds MCl4 on bare Rh(111), changing the central atom M", "Adsorption of GeCl4 on the close-packed faces of bare metals, changing the metal"], "definition": "The energy of the slab with one adsorbate, less those of the relaxed clean slab and the free adsorbate, so that a negative one means binding. It has no zero-point, thermal or spin–orbit term.", "method": "Plane-wave PAW DFT, with a dipole correction and Gaussian smearing of 0.2 eV, extrapolated to none. r²SCAN+rVV10 relaxed the slabs at a cutoff of 570 eV with a shifted 2×2 mesh, and their energies are single points with a Γ-centred 3×3 mesh. rev-vdW-DF2 and vdW-DF2 each relaxed the lowest structure and its references again, with no search of its own (so a looser form may be lower in it) and with the slab scaled to its own lattice, at 510 eV (570 for vdW-DF2). The free adsorbate is in a box, at Γ with 0.01 eV of smearing. The DFT code's cutoffs are the middle of a smooth edge, and its single points have its search for lower electronic states. The slab's runs have no spin, though r²SCAN+rVV10 would lower the clean one's free energy at this smearing by 0.10 eV by making it magnetic, which is probably an artefact.", "slab": "The slab was cut from the bulk crystal, with 4 atomic layers. The lowest 2 are held at the bulk's places. Its cell has 64 Rh, and one adsorbate on one side, which is 1.01 per nm².", "search": "The learned potential PET-MAD with D3 and another learned potential proposed poses from 208 starts and 48 further moves. DFT took a few steps in 16 trials, and went on to relax 7. The search was for the whole molecule, and didn't look for its reactions, whose products may lie much lower. Starts were put in contact, so a barrier may lie between the gas and a structure here.", "known_errors": "Against 21 measured energies of atoms, CH₃, CO and NO on late transition metals, most at a higher coverage than ours, r²SCAN+rVV10 failed our check. It missed them by 0.55 eV on average (23% of their mean), always binding too strongly, and changes between like cases by 0.14 eV (38%). The other methods' errors in the energies were 20% in rev-vdW-DF2, 8% in vdW-DF2 and 8% in RPBE. For CO and NO alone r²SCAN+rVV10's error was 51%, and it put CO on another site on 4 of 5 metals where it is measured on top. None of those adsorbates had Cl or Ge. Against the RPA on its own structures, on Cu, Ru, Mo and TiN, r²SCAN+rVV10 bound molecules more strongly by 0.42 eV on average (44%, in 38 cases), and atoms and radicals by 0.45 eV (12%, in 17). rev-vdW-DF2 did so by 21% and 13%. In 70 random cases, two searches that were at least as thorough as this one differed by over 0.05 eV in five (by up to 1.2 eV, or about 50%), and in a sixth only one of them found a minimum with the molecule whole. So a lower structure is missed in a few per cent or more. In 25 cases, 1.3 to 2 times the area moved the energy by 0.02 eV on average (1%), and 0.19 at most. On ten metallic faces two more held layers moved CO's and O's energies by 0.06 eV on average (2%), and by 0.13 at most.", "outcome": "No start stayed whole when DFT relaxed it, even one that began with no bond to the surface, so there is no value for the whole adsorbate. The rest is for the lowest product of those starts or of the same at other sites, which needn't be the lowest that there is.", "energy_of_that_product_eV": {"r²SCAN+rVV10": -5.38, "rev-vdW-DF2": -4.9, "vdW-DF2": -3.61}, "agreement": "The 3 functionals agree on the sign. They span 1.77 eV, or 33% of r²SCAN+rVV10's value.", "in_r²SCAN+rVV10": {"geometry": {"about": "A bond here is a distance within 0.4 Å of the sum of two covalent radii, or 0.3 Å with H.", "binding": "It is split into Ge (bonded to the surface's Rh) and 4 × Cl (bonded to the surface's Rh). Within the adsorbate 4 Ge–Cl bonds opened.", "bonds_to_the_surface": {"adsorbate Ge (which had bonds to 4 Cl) to surface Rh": {"ang": [2.35, 2.46, 2.46], "bond_index_ICOBI": [0.71, 0.57, 0.56]}, "adsorbate Cl (which had bonds to 1 Ge) to surface Rh": {"ang": [2.4, 2.41, 2.41, 2.41, 2.41, 2.42, 2.43, 2.44, 2.45, 2.45, 2.47, 2.49], "bond_index_ICOBI": [0.27, 0.26, 0.27, 0.26, 0.27, 0.26, 0.26, 0.25, 0.24, 0.24, 0.21, 0.21]}}, "height_of_its_lowest_Cl_over_the_outermost_Rh_ang": 1.86, "largest_move_in_the_slab_but_for_H_ang": {"Rh": 0.14}, "shortest_distance_to_its_periodic_images_ang": 4.51}, "rVV10's_term_within_the_whole_eV": -0.93, "bader_charges_e": {"net_on_the_adsorbate's_atoms": -1.19, "at_its_closest_bonds_before_and_after": {"adsorbate Ge (which had bonds to 4 Cl)": [1.98, 0.48], "adsorbate Cl (which had bonds to 1 Ge)": [-0.49, -0.42], "surface Rh": [-0.06, -0.17]}}, "dipole_of_the_free_adsorbate_debye": 0.0, "work_function_clean_and_covered_eV": [5.23, 5.03], "d_band_centre_of_the_clean_site_from_the_fermi_level_eV": {"Rh": -1.91}, "other_relaxed_structures": [{"binding": "It is split into ClGe (bonded to the surface's Rh) and 3 × Cl (bonded to the surface's Rh). Within the adsorbate 3 Ge–Cl bonds opened.", "energy_from_the_same_zero_eV": -4.75}], "structure": {"about": "In Å, from the slab's nearest atom, with z along the outward normal.", "cell_ang": [[10.714, 0.0, 0.0], [-5.357, 9.279, 0.0], [0.0, 0.0, 27.0]], "adsorbate": ["Ge 0.00 -1.36 1.92", "Cl -2.71 1.53 1.88", "Cl 2.85 -3.24 1.90", "Cl 2.71 1.53 1.88", "Cl -2.86 -3.24 1.90"], "nearest_atoms_of_the_slab": ["Rh 0.00 0.00 0.00", "Rh -4.06 -2.37 0.01", "Rh 4.06 -2.37 0.01", "Rh -4.05 2.28 0.02", "Rh -2.68 -4.71 -0.01", "Rh 4.05 2.28 0.02", "Rh 2.69 -4.71 -0.01", "Rh 1.32 2.28 0.02", "Rh -1.31 2.27 0.02", "Rh -2.70 -0.05 0.00", "Rh 2.70 -0.06 0.00", "Rh 1.34 -2.38 0.13", "Rh -1.34 -2.38 0.13", "Rh -5.35 -4.72 -0.03", "Rh -5.36 -0.07 -0.02", "Rh 0.00 -4.71 -0.02"]}}, "as_the_other_functionals_relaxed_it": {"rev-vdW-DF2": {"lattice_longer_by_percent": 0.6, "bond_from_its_Ge_to_Rh_ang": 2.38}, "vdW-DF2": {"lattice_longer_by_percent": 4.3, "bond_from_its_Ge_to_Rh_ang": 2.45}}, "orbital_levels_from_the_vacuum_eV": {"about": "An empty level within 1.2 eV of the vacuum is left out.", "r²SCAN+rVV10": {"free_adsorbate": {"highest_filled": -8.57, "lowest_empty": -3.28}}}, "runs_below": "They are those on the slab with its adsorbate, and any that ran out of memory. The references' had like inputs, and are left out with their warnings. The first steps were stopped after six on purpose, which the DFT code can call a failure.", "run_times": ["relaxations with a learned potential, and not DFT (69 atoms): 14 s on one shared H100.", "search for poses with the learned potential PET-MAD-S 1.6.0 and D3 (69 atoms): 602 s on 16 vCPUs (Intel Xeon).", "r²SCAN+rVV10 first steps from several poses in the DFT code, 5 runs (69 atoms): 314 to 840 s each on 8 vCPUs (AMD EPYC, Intel Xeon).", "r²SCAN+rVV10 relaxation, 7 runs (69 atoms): 316 to 1,802 s each on 8 vCPUs (AMD EPYC, Intel Xeon).", "r²SCAN+rVV10 single point, 2 runs (69 atoms): 373 to 553 s each on 8 vCPUs (AMD EPYC).", "rev-vdW-DF2 relaxation (69 atoms): 186 s on 8 vCPUs (Intel Xeon).", "rev-vdW-DF2 single point (69 atoms): 218 s on 8 vCPUs (Intel Xeon).", "vdW-DF2 relaxation (69 atoms): 115 s on 8 vCPUs (AMD EPYC).", "vdW-DF2 single point (69 atoms): 181 s on 8 vCPUs (Intel Xeon)."]}